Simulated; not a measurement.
{"formula": "Sr2FeCrAsO3", "space_group": "P4/nmm", "property": "altermagnetism and spin splitting", "method": {"name": "r²SCAN", "program": "dft", "known_error": "Its classing of a given order agreed with a second analysis for all 137 antiferromagnets in our tests, so it is as sure as the calculated order and structure."}, "notes": ["These values belong to the calculated collinear order, which may well not be the real one, and another order would have others.", "The remaining notes are on the crystal's structure and ground state.", "In square sheets of Fe in tetrahedra, r²SCAN gives moments that are too large, and often a gap. Real crystals with such sheets are mostly metals, with smaller moments or, as in FeSe and LiFeAs, no magnetic order.", "r²SCAN can choose the wrong magnetic order, or give one to a crystal that really has none."], "caution": "The crystal's structure or ground state is in some doubt; see the notes after the results.", "structure": {"origin_choice": 2, "cell": {"a": 3.931, "c": 15.805}, "sites": [["Sr", "2c", 0.25, 0.25, 0.1967], ["Sr", "2c", 0.25, 0.25, 0.415], ["Fe", "2a", 0.75, 0.25, 0], ["Cr", "2c", 0.25, 0.25, 0.6885], ["As", "2c", 0.25, 0.25, 0.9088], ["O", "2c", 0.25, 0.25, 0.5695], ["O", "4f", 0.75, 0.25, 0.2967]], "relaxed_in": "r²SCAN", "starting_structure": "a calculated one from the Materials Project"}, "values": {"is_altermagnet": false, "largest_spin_moment_within_a_sphere_μB": 2.87}, "ground_state": {"method": "r²SCAN", "program": "dft", "energy_above_hull_meV_per_atom": 0, "magnetic_order": "antiferromagnetic"}, "notes_on_the_results": {"notes": ["In the calculated order, spins are opposed in half of the Fe–Fe pairs at 2.78 Å and in all of the Cr–Cr pairs at 3.93 Å. The real crystal's pattern can be another.", "It isn't an altermagnet, since a translation takes one spin's atoms to the other's, which makes the two spins' bands the same at every k-point. None of the orders that were searched is one.", "The remaining notes are on the crystal's structure and ground state.", "In its magnetic order, a distortion strains the crystal by up to 0.5%, which is averaged out in the structure that is given."]}}